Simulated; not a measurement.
{"formula": "Sc2Mn12GaGe11", "space_group": "P-6m2", "property": "plasma frequency and Fermi velocity", "method": {"name": "r²SCAN", "program": "The DFT code and BoltzTraP2 26.3.1", "known_error": "In our tests on 28 metals, its plasma frequencies missed the measured ones by 13% in the median and were mostly too high, most of all in the magnets Fe and FeSn, at 1.7 and 2.6 times the measured."}, "notes": ["BoltzTraP2 interpolated the bands from 148 irreducible k-points. The sums over the Fermi surface are at 300 K, without spin–orbit coupling. The plasma frequency is Drude's, unscreened. All electrons are taken to have one mean free path λ, which isn't calculated. Correlations that make electrons heavier are left out.", "These are the figures of the magnetic order that is given, and can change much with that order.", "The remaining notes are on the crystal's structure and ground state.", "r²SCAN can give a metal moments that are too large, or that the real one lacks, and can choose the wrong order."], "values": {"plasma_frequency_eV": 2.31, "rms_fermi_velocity_1e5_m_per_s": 3.13, "resistivity_times_mean_free_path_1e-16_ohm_m2": 31.0, "lowest_plasma_frequency_eV": 1.6, "highest_plasma_frequency_eV": 2.59, "resistivity_times_mean_free_path_along_best_axis_1e-16_ohm_m2": 24.6, "resistivity_times_mean_free_path_along_worst_axis_1e-16_ohm_m2": 63.6, "spin_polarisation_of_current_percent": -12}, "structure": {"cell": {"a": 5.127, "c": 16.253}, "sites": [["Sc", "2g", 0, 0, 0.2505], ["Mn", "6n", 0.5, 0.5, 0.3758], ["Mn", "6n", 0.5005, 0.4995, 0.1269], ["Ga", "1c", "1/3", "2/3", 0], ["Ge", "1d", "1/3", "2/3", 0.5], ["Ge", "1e", "2/3", "1/3", 0], ["Ge", "1f", "2/3", "1/3", 0.5], ["Ge", "2g", 0, 0, 0.0812], ["Ge", "2g", 0, 0, 0.4196], ["Ge", "2h", "1/3", "2/3", 0.2512], ["Ge", "2i", "2/3", "1/3", 0.2515]], "relaxed_in": "r²SCAN", "starting_structure": "a calculated one from the Materials Project"}, "ground_state": {"method": "r²SCAN", "program": "dft", "energy_above_hull_meV_per_atom": 10, "magnetic_order": "ferrimagnetic"}, "notes_on_the_results": {"notes": ["The plasma frequency is 2.59 eV in the ab plane and 1.60 along c, with a root mean square of 2.31.", "The resistivity times λ is 24.6 × 10⁻¹⁶ Ω m² in the ab plane and 63.6 along c, with a harmonic mean of 31.0.", "The mean plasma frequency is 1.53 eV for the majority spin and 1.72 eV for the minority spin, which add in squares. In these sums the two spins have 0.12 and 0.18 states per eV and atom, with root-mean-square velocities of 3.32 and 3.01 × 10⁵ m/s. With one relaxation time, the current's spin polarisation is 12%, in favour of the minority spin."]}, "run_times": {"this_property": ["r²SCAN single point with band energies, 5 runs (26 atoms, 300 k-points, spin-polarised): from 82 s (bands at 24 k-points) to 5.8 min (bands at 320 k-points) on 16 vCPUs, summing to 16 min.", "BoltzTraP2, band interpolation and Boltzmann transport, 3 runs (26 atoms, 17 bands): from 4 s (24 irreducible k-points) to 5 s (148 irreducible k-points) on 4 vCPUs (AMD EPYC), summing to 13 s.", "Together these used 4.2 vCPU-hours."]}}